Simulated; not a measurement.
{"formula": "ScInSn", "space_group": "Cmcm", "property": "Bader charges", "method": {"name": "r²SCAN, with Bader's analysis of the density", "program": "our DFT code", "known_error": "In our tests on over 100 crystals, our DFT code's and VASP's mean charges of an element differed by 0.01 e in the median, and by about 0.3 e at most, in perchlorates, where our DFT code's match a calculation with all the electrons."}, "notes": ["A Bader charge is not an oxidation state: in a salt it's usually smaller, and in an alloy it also counts how the atoms share the space.", "Our own script averages the atoms' charges, and gives any maximum of the density on a bond between two like atoms of a non-metal or metalloid to those atoms.", "Electrons between the atoms, as in an electride, count as an atom's unless the density has a maximum there.", "The values leave out spin–orbit coupling."], "values": {"mean_charges_e": {"Sc": 1.41, "In": -0.31, "Sn": -1.1}, "mean_basin_volumes_Å3": {"Sc": 13.0, "In": 25.6, "Sn": 30.9}}, "structure": {"cell": {"a": 4.268, "b": 15.475, "c": 4.214}, "sites": [["Sc", "4c", 0, 0.089, 0.25], ["In", "4c", 0, 0.7449, 0.25], ["Sn", "4c", 0, 0.4284, 0.25]], "relaxed_in": "r²SCAN", "starting_structure": "a calculated one from the Alexandria database"}, "ground_state": {"method": "r²SCAN", "program": "our DFT code", "energy_above_hull_meV_per_atom": 11, "magnetic_order": "none"}, "run_times": {"this_property": ["Our DFT code, r²SCAN single point with Bader charges (6 atoms, 672 k-points): 22 s on 4 vCPUs (AMD EPYC)."]}}